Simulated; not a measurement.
{"formula": "TiRhBi", "space_group": "F-43m", "property": "Bader charges", "method": {"name": "r²SCAN, with Bader's analysis of the density", "program": "our DFT code", "known_error": "In our tests on over 100 crystals, our DFT code's and VASP's mean charges of an element differed by 0.01 e in the median, and by about 0.3 e at most, in perchlorates, where our DFT code's match a calculation with all the electrons."}, "notes": ["A Bader charge is not an oxidation state: in a salt it's usually smaller, and in an alloy it also counts how the atoms share the space.", "Our own script averages the atoms' charges, and gives any maximum of the density on a bond between two like atoms of a non-metal or metalloid to those atoms.", "The values leave out spin–orbit coupling."], "caution": "The crystal's structure or ground state is in some doubt; see the notes after the results.", "values": {"mean_charges_e": {"Ti": 1.43, "Rh": -1.29, "Bi": -0.14}, "mean_basin_volumes_Å3": {"Ti": 11.8, "Rh": 22.4, "Bi": 26.3}}, "structure": {"cell": {"a": 6.231}, "sites": [["Ti", "4a", 0, 0, 0], ["Rh", "4c", 0.25, 0.25, 0.25], ["Bi", "4b", 0.5, 0.5, 0.5]], "relaxed_in": "r²SCAN", "starting_structure": "a calculated one from the Open Quantum Materials Database"}, "ground_state": {"method": "r²SCAN", "program": "our DFT code", "energy_above_hull_meV_per_atom": 0, "magnetic_order": "none"}, "notes_on_the_results": {"notes": ["The remaining notes are on the crystal's structure and ground state.", "Spin–orbit coupling narrows the gap in r²SCAN little, if at all. In our tests on such compounds of Pb, Bi or Po, that gap was typically 20 to 30% narrower than HSE06's, which may itself be too wide."]}, "run_times": {"this_property": ["Our DFT code, r²SCAN single point with Bader charges (3 atoms, 9×9×9 k-mesh): 8 s on 4 vCPUs (AMD EPYC)."]}}